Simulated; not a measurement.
{"material": "amorphous Al₇₅W₂₅", "nominal_atomic_percent": {"Al": 75, "W": 25}, "how_its_cells_were_made": "The learned potential PET-MAD-S 1.6 cooled 6 melts of about 100 atoms (starting temperature 2400 to 2700 K) at 28 to 91 K/ps, with its pressure corrected to DFT's, to 45% of their starting temperature, and then to 300 K in a few ps. VASP, in r²SCAN at one k-point, without spin, then relaxed each glass's atoms and volume at 0 K. So fast a quench leaves more disorder than a real glass has, and the composition may really crystallise or unmix.", "cell": "Number 4 of 5. One cell's values scatter about the glass's.", "atoms_in_the_cell": {"Al": 74, "W": 25}, "structure": {"method": "A learned potential's quench, relaxed in r²SCAN by VASP.", "cubic_cell_side_angstrom": 11.616, "positions_angstrom": {"Al": [[7.0, 2.4, 0.04], [9.9, 3.76, 3.99], [5.45, 4.87, 1.96], [4.31, 11.43, 9.15], [4.28, 6.72, 3.8], [11.16, 5.01, 9.47], [5.42, 11.56, 0.07], [7.15, 0.4, 9.49], [7.8, 8.29, 5.85], [9.46, 3.49, 10.98], [3.63, 2.31, 4.59], [0.21, 0.99, 1.05], [7.85, 10.4, 0.36], [5.13, 9.27, 7.31], [10.9, 11.11, 4.85], [2.14, 11.28, 4.12], [10.97, 0.09, 7.58], [7.86, 3.09, 6.46], [10.35, 2.06, 5.89], [10.99, 8.29, 1.78], [3.42, 6.79, 7.54], [6.33, 7.31, 11.44], [3.04, 8.89, 5.61], [1.66, 6.48, 4.9], [7.92, 5.29, 1.15], [9.79, 6.25, 3.11], [5.75, 8.33, 2.03], [7.37, 3.32, 2.78], [10.48, 5.65, 0.65], [0.93, 10.15, 2.09], [10.51, 6.9, 5.64], [9.56, 2.1, 1.92], [1.6, 7.26, 2.43], [8.74, 0.71, 4.2], [10.75, 7.7, 10.75], [7.66, 9.84, 7.85], [9.61, 2.09, 8.71], [7.22, 7.06, 3.6], [6.55, 10.92, 5.74], [0.84, 3.38, 11.23], [0.84, 7.97, 7.0], [8.32, 8.47, 10.29], [1.25, 10.37, 6.58], [1.4, 7.06, 9.32], [1.33, 1.32, 5.89], [9.88, 7.35, 8.32], [5.95, 4.86, 10.64], [0.28, 4.22, 2.34], [5.66, 6.59, 6.08], [7.46, 9.99, 3.05], [5.08, 11.23, 3.27], [5.13, 4.57, 7.99], [4.8, 2.13, 1.73], [1.2, 5.28, 7.22], [1.58, 5.85, 11.62], [2.0, 10.78, 10.66], [5.75, 4.2, 4.72], [0.6, 2.86, 8.21], [1.1, 3.78, 4.95], [7.9, 5.25, 7.95], [6.34, 7.16, 8.84], [2.22, 2.3, 2.17], [10.89, 10.22, 11.59], [9.57, 8.88, 4.0], [3.3, 2.66, 7.24], [6.26, 1.62, 4.53], [8.23, 5.38, 5.28], [5.86, 1.39, 7.33], [4.73, 2.58, 9.86], [10.36, 4.49, 6.83], [3.11, 11.4, 1.41], [4.05, 9.17, 11.54], [2.84, 4.79, 2.92], [0.04, 0.86, 10.07]], "W": [[1.55, 8.43, 11.6], [8.45, 0.61, 6.89], [0.22, 9.65, 9.05], [9.41, 10.72, 9.46], [3.48, 4.87, 5.75], [3.93, 6.76, 10.14], [7.15, 0.82, 2.04], [3.73, 0.07, 6.38], [9.32, 0.91, 11.26], [10.13, 9.33, 6.69], [8.52, 7.87, 1.43], [3.36, 9.24, 2.84], [1.94, 0.57, 8.36], [0.03, 1.76, 3.6], [9.92, 10.94, 2.29], [5.45, 8.9, 4.6], [2.65, 4.5, 9.29], [8.7, 5.91, 10.34], [2.85, 9.2, 8.58], [5.98, 9.58, 9.87], [3.8, 6.7, 1.12], [2.75, 1.57, 11.21], [7.21, 3.0, 9.12], [3.48, 4.09, 0.3], [0.57, 8.75, 4.37]]}}, "density": {"method": "The volume that VASP's r²SCAN gave after the learned potential's quench.", "known_error": "Against 31 measured amorphous metals it was 3% high on average, and its root-mean-square error in a change was 9%.", "g_per_cm3": 6.99}, "resistivity": {"method": "Calculated by the Kubo–Greenwood formula, in r²SCAN without spin, by our plane-wave PAW DFT code, at 500 eV on a shifted 3×3×3 mesh. The formula's delta function is broadened to a half-width of 0.1 eV at 1/e of its height. The conductivity is averaged over the axes. The structure is VASP's relaxed one, with no thermal motion, so the temperature enters only by the Fermi function. Spin–orbit coupling, localisation beyond the cell, and a real sample's impurities, voids and surfaces are left out.", "known_error": "It narrowly missed our bar on 93 measured amorphous metals with under 40% of Mn, Fe and Co. It was about 10% low on average, and the root-mean-square error of the logarithm was 26% (32% among films), against 53% for one constant. By a split made afterwards, the 71 that are based on transition metals give 21% against 28%, with 83% of clearly different pairs in the right order, where our bar is 85%. All ten that measure over 300 µΩ cm came out at 0.4 to 0.7 of that. Only one of the 93 held nitrogen, and none was a boride or phosphide of an early transition metal.", "cautions": ["Some of these results are doubtful; see the notes after them."], "at_300_k_microohm_cm": 327.0, "at_other_broadenings_microohm_cm": {"0.05 eV": 400.0, "0.2 eV": 289.0, "0.4 eV": 243.0}, "notes_on_the_results": {"cautions": ["In this cell, the program found no broadening at which the conductivity is level at 300 K.", "Halving or doubling the broadening changes it by over a fifth, so it isn't converged.", "The ten checked alloys that were calculated at over 200 µΩ cm came out at 0.5 to 1.4 of their measured values, and mostly too low."]}}, "density_of_states": {"method": "Our sums over the same levels, in r²SCAN without spin, by our plane-wave PAW DFT code, each broadened by exp(−x²/s²) with s = 0.15 eV, and counting both spins.", "known_error": "It wasn't checked against measurements. A measured Sommerfeld coefficient is larger than the bare one, by the electrons' coupling to vibrations and spins.", "at_the_fermi_level_per_ev_and_atom": 0.34}, "run_times": ["r²SCAN ground state and Kubo–Greenwood sums in our DFT code (99 atoms): 83 s on 16 vCPUs (AMD EPYC)."]}